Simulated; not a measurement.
{"formula": "Fe(N2H4)(PO4)", "space_group": "Pccn", "property": "orbital make-up of the electronic states", "method": {"name": "r²SCAN, with Löwdin's projections of the states", "program": "our DFT code", "known_error": "In our tests on 61 crystals, our DFT code and VASP agreed within 0.05 eV on a centre and 1 point on a share nine times in ten, but another choice of orbitals often changes a share by 10 to 60% of itself, and typically moves a centre by 0.1 eV, or by 0.3 for an early metal's d and 0.7 for a metal's p."}, "notes": ["Our DFT code projects the states on free atoms' orbitals, made orthogonal by Löwdin's method, and our own script averages over energy, so counts and shares are approximate.", "A shell's centre is the mean energy of the middle 80% of its filled states, over all its element's atoms, and its marks are the means around their 10% and 90% points. Its count includes its share of the bonds, so a formally empty shell has one too.", "What a shell has below the lowest energy that is counted, as in the 2s bands of N, O and F, is left out, so its count can be short.", "Energies are from the valence-band top, and states are counted down to −12 eV. A shell may have gaps between its marks, so its centre is a mean and needn't be a level. Weight in a distant band can pull a mark far out, and the centre too.", "The shares of the highest filled and the lowest empty state are means over any states that are degenerate with them. Those within 0.3 eV can differ, since a flatter band nearby can outweigh that state.", "The rest of the states lies in shells that aren't named, such as most elements' outer s, or in no orbital, as between the atoms. Most metals' empty p shells aren't projected on, so their neighbours' counts and shares take in part of that weight.", "The remaining notes are on the crystal's structure and ground state.", "r²SCAN can choose the wrong magnetic order, or give one to a crystal that really has none."], "caution": "The crystal's structure or ground state is in some doubt; see the notes after the results.", "structure": {"cell": {"a": 6.34, "b": 7.704, "c": 8.661}, "sites": [["Fe", "4a", 0, 0, 0], ["P", "4c", 0.25, 0.25, 0.2411], ["O", "8e", 0.0598, 0.1997, 0.1396], ["O", "8e", 0.1894, 0.0928, 0.8405], ["N", "8e", 0.2336, 0.6572, 0.0787], ["H", "8e", 0.1135, 0.6368, 0.0021], ["H", "8e", 0.1805, 0.6219, 0.1857]], "relaxed_in": "r²SCAN", "starting_structure": "a measured one from the Crystallography Open Database"}, "values": {"filled_shells": {"Fe 3d": {"electrons_per_atom": 5.7, "centre_eV": -4.4, "lower_mark_eV": -6.7, "upper_mark_eV": -1.3}, "P 3p": {"electrons_per_atom": 1.0, "centre_eV": -5.66, "lower_mark_eV": -7.2, "upper_mark_eV": -3.0}, "O 2p": {"electrons_per_atom": 5.1, "centre_eV": -3.49, "lower_mark_eV": -7.2, "upper_mark_eV": -1.1}, "N 2p": {"electrons_per_atom": 3.8, "centre_eV": -5.89, "lower_mark_eV": -8.9, "upper_mark_eV": -1.4}, "H 1s": {"electrons_per_atom": 0.4, "centre_eV": -7.05, "lower_mark_eV": -9.1, "upper_mark_eV": -4.2}}, "shares_within_0.3_eV_of_the_valence_band_top_percent": {"N 2p": 44, "O 2p": 28, "Fe 3d": 19, "H 1s": 1, "the rest": 7}, "shares_within_0.3_eV_of_the_conduction_band_bottom_percent": {"Fe 3d": 90, "O 2p": 7, "N 2p": 1, "the rest": 1}, "shares_of_the_highest_filled_state_percent": {"N 2p": 45, "O 2p": 31, "Fe 3d": 16, "H 1s": 1, "the rest": 7}, "shares_of_the_lowest_empty_state_percent": {"Fe 3d": 93, "O 2p": 4, "N 2p": 1, "the rest": 1}}, "ground_state": {"method": "r²SCAN", "program": "our DFT code", "energy_above_hull_meV_per_atom": 92, "magnetic_order": "antiferromagnetic"}, "notes_on_the_results": {"notes": ["The remaining notes are on the crystal's structure and ground state.", "Without a U, the gap in r²SCAN of a compound with moments on an open d shell can be several times too narrow."]}, "run_times": {"this_property": ["Our DFT code, r²SCAN single point with density of states (48 atoms, 48 k-points, 504-point k-mesh for the density of states, spin-polarised): 2.5 min on 16 vCPUs (AMD EPYC)."]}}